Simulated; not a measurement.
{"formula": "La2RuAg", "space_group": "P4/mmm", "property": "relaxed structure and formation energy", "method": {"name": "r²SCAN", "program": "dft", "known_error": "On alloys and other crystals with few anions or none in our tests, it missed measured formation enthalpies by 0.05 eV per atom and volumes by 1.5% on average. Its competing phases and elements may have used any of our builds. Put on one zero, their energies agreed within 0.13 meV per atom in nine of ten, but about one magnetic run in fifty ended in another state."}, "notes": ["A learned potential took the relaxation's first steps, and DFT finished it. No distortion of lower symmetry was looked for, except any that an order of spins or orbitals brings, so the crystal may be unstable against one.", "The hull is built from a list of measured and predicted phases of these elements, in the same method. Most of those were relaxed by a learned potential and then loosely by DFT, which in a few left the potential's cell as it was.", "In our tests the cohesive energies of 22 transition metals missed by 0.4 eV per atom on average, and a compound carries its elements' errors in proportion.", "The states at the Fermi level are averaged over about 0.1 eV.", "The formation energy is relative to double hcp La, hcp Ru and fcc Ag."], "structure": {"cell": {"a": 3.536, "c": 7.987}, "sites": [["La", "2g", 0, 0, 0.2211], ["Ru", "1c", 0.5, 0.5, 0], ["Ag", "1d", 0.5, 0.5, 0.5]], "relaxed_in": "r²SCAN", "before_relaxation": {"source": "a guess, made by putting other elements into a known structure and scaling its cell", "space_group": "P4/mmm", "cell": {"a": 3.56, "c": 8.005}, "sites": [["La", "2g", 0, 0, 0.2203], ["Ru", "1c", 0.5, 0.5, 0], ["Ag", "1d", 0.5, 0.5, 0.5]]}}, "values": {"formation_energy_eV_per_atom": -0.254, "energy_above_hull_meV_per_atom": 39, "cohesive_energy_eV_per_atom": 4.51, "band_gap_eV": 0.0, "states_at_fermi_level_per_eV_per_atom": 0.69, "unenhanced_sommerfeld_coefficient_mJ_per_K2_per_mol_of_atoms": 1.63, "density_g_per_cm3": 8.09, "volume_Å3_per_atom": 24.96, "magnetic_order": "none", "dimensions_of_bonding": 3, "is_polar": false, "nearest_neighbours_Å": {"La–Ru": 3.06, "La–Ag": 3.35}, "neighbours": {"La": "4 Ru at 3.06 Å, 4 Ag at 3.35 Å and 5 La (1 at 3.53 and 4 at 3.54 Å)", "Ru": "8 La at 3.06 Å and 4 Ru at 3.54 Å", "Ag": "8 La at 3.35 Å and 4 Ag at 3.54 Å"}, "shortest_distances_of_other_pairs_Å": {"Ru–Ag": 3.99}, "lowest_mixture_of_other_formulas": [{"formula": "LaAg2", "space_group": "Imma", "share_of_atoms": 0.375, "formation_energy_eV_per_atom": -0.3, "structure_is_from": "the Materials Project"}, {"formula": "La2Ru", "space_group": "Pnma", "share_of_atoms": 0.375, "formation_energy_eV_per_atom": -0.319, "structure_is_from": "OQMD"}, {"formula": "LaRu", "space_group": "P6_3/mmc", "share_of_atoms": 0.25, "formation_energy_eV_per_atom": -0.244, "structure_is_from": "OQMD"}], "energy_above_that_mixture_meV_per_atom": 39}, "notes_on_the_results": {"notes": ["Another structure of this formula, one from the Materials Project in space group Fm-3m, lies 58 meV per atom above the crystal.", "No lower state came from starting with parallel or opposed spins. The first, coarse run had moments, which died in the relaxation."]}, "run_times": {"relaxation_and_ground_state": ["The learned potential PET-MAD, first guess at the structure, which DFT may not use (4 atoms): 13 s on 4 vCPUs (AMD EPYC).", "r²SCAN single point, 12 runs: from 3 s (4 atoms, 294 k-points, light settings) to 35 s (8 atoms, 192 k-points, spin-polarised, light settings) on 4 vCPUs, summing to 2.1 min.", "r²SCAN relaxation, 2 runs (4 atoms, 384 k-points, spin-polarised, 6 steps): 32 to 98 s each on 4 vCPUs (Intel Xeon).", "r²SCAN relaxation (4 atoms, 2,028 k-points, 5 steps): 8 s on 16 vCPUs (AMD EPYC).", "r²SCAN single point with band energies (4 atoms, 432 k-points, bands at 214 k-points): 14 s on 4 vCPUs (Intel Xeon).", "Together these used 21 vCPU-minutes."]}}